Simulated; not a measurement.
{"formula": "Pb3Bi2Se6", "space_group": "R-3m", "property": "orbital make-up of the electronic states", "method": {"name": "r²SCAN+rVV10, with Löwdin's projections of the states", "program": "our DFT code", "known_error": "In our tests on 61 crystals, our DFT code and VASP agreed within 0.05 eV on a centre and 1 point on a share nine times in ten, but another choice of orbitals often changes a share by 10 to 60% of itself, and typically moves a centre by 0.1 eV, or by 0.3 for an early metal's d and 0.7 for a metal's p."}, "notes": ["Our DFT code projects the states on free atoms' orbitals, made orthogonal by Löwdin's method, and our own script averages over energy, so counts and shares are approximate.", "A shell's centre is the mean energy of the middle 80% of its filled states, over all its element's atoms, and its marks are the means around their 10% and 90% points. Its count includes its share of the bonds, so a formally empty shell has one too.", "Energies are from the valence-band top, and states are counted down to −17 eV. A shell may have gaps between its marks, so its centre is a mean and needn't be a level. Weight in a distant band can pull a mark far out, and the centre too.", "The shares of the highest filled and the lowest empty state are means over any states that are degenerate with them. Those within 0.3 eV can differ, since a flatter band nearby can outweigh that state.", "The rest of the states lies in shells that aren't named, such as most elements' outer s, or in no orbital, as between the atoms.", "These states are calculated without spin–orbit coupling, which would split Bi 6p, Pb 6p and Se 4p, and could mix or swap the make-up of the band edges.", "The remaining notes are on the crystal's structure and ground state.", "The ground state's two gaps alone don't show whether spin–orbit coupling has inverted the bands.", "Without spin–orbit coupling, the gap in r²SCAN+rVV10 of a compound of Pb, Bi or Po can be far wider than the real one, as it is in PbTe and Bi₂Te₃.", "With spin–orbit coupling a gap in r²SCAN+rVV10 is usually too narrow, unless the bands are inverted, so it needn't be nearer the real one than the gap without."], "values": {"filled_shells": {"Pb 6s": {"electrons_per_atom": 1.9, "centre_eV": -7.41, "lower_mark_eV": -9.5, "upper_mark_eV": -1.5}, "Pb 6p": {"electrons_per_atom": 1.6, "centre_eV": null, "lower_mark_eV": null, "upper_mark_eV": -1.5}, "Bi 6s": {"electrons_per_atom": 2.0, "centre_eV": -10.53, "lower_mark_eV": -13.7, "upper_mark_eV": -4.3}, "Bi 6p": {"electrons_per_atom": 2.3, "centre_eV": null, "lower_mark_eV": null, "upper_mark_eV": -1.9}, "Se 4p": {"electrons_per_atom": 4.6, "centre_eV": -2.41, "lower_mark_eV": -5.3, "upper_mark_eV": -0.8}}, "shares_within_0.3_eV_of_the_valence_band_top_percent": {"Se 4p": 71, "Pb 6s": 15, "Pb 6p": 5, "Bi 6s": 4, "Bi 6p": 3, "the rest": 3}, "shares_within_0.3_eV_of_the_conduction_band_bottom_percent": {"Bi 6p": 41, "Pb 6p": 28, "Se 4p": 11, "Pb 6s": 1, "the rest": 19}, "shares_of_the_highest_filled_state_percent": {"Se 4p": 73, "Pb 6s": 10, "Bi 6s": 7, "Bi 6p": 4, "Pb 6p": 3, "the rest": 4}, "shares_of_the_lowest_empty_state_percent": {"Bi 6p": 36, "Pb 6p": 36, "Se 4p": 5, "Pb 6s": 1, "the rest": 23}}, "structure": {"cell": {"a": 4.243, "c": 61.252}, "sites": [["Pb", "3a", 0, 0, 0], ["Pb", "6c", 0, 0, 0.2737], ["Bi", "6c", 0, 0, 0.4535], ["Se", "6c", 0, 0, 0.0891], ["Se", "6c", 0, 0, 0.1889], ["Se", "6c", 0, 0, 0.363]], "relaxed_in": "r²SCAN+rVV10", "starting_structure": "a calculated one, made by putting other elements into a structure from the Materials Project or the Crystallography Open Database and relaxing it with the learned potential PET-OMat"}, "ground_state": {"method": "r²SCAN+rVV10", "program": "our DFT code", "energy_above_hull_meV_per_atom": 4, "magnetic_order": "none"}, "notes_on_the_results": {"notes": ["Part of Pb 6p lies far down, among the s bands, which pull its lower mark down to −12.7 eV, and can pull its centre too, which comes out at −4.01 eV, so neither is given as a value.", "Part of Bi 6p lies far down, among the s bands, which pull its lower mark down to −10.5 eV, and can pull its centre too, which comes out at −3.90 eV, so neither is given as a value."]}, "run_times": {"this_property": ["Our DFT code, r²SCAN+rVV10 single point with density of states (11 atoms, 8×8×8 k-mesh, 15×15×15 k-mesh for the density of states): 2.2 min on 16 vCPUs (Intel Xeon)."]}}